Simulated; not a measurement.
{"formula": "K6BaBr8", "space_group": "Fm-3m", "property": "band gap", "method": {"name": "HSE06, without phonons or spin–orbit coupling, but for the values that name the coupling", "program": "dft"}, "notes": ["The change that spin–orbit coupling makes to the gap is from HSE06 made self-consistent with it."], "structure": {"cell": {"a": 13.147}, "sites": [["K", "24d", 0, 0.25, 0.25], ["Ba", "4a", 0, 0, 0], ["Br", "8c", 0.25, 0.25, 0.25], ["Br", "24e", 0.2422, 0, 0]], "relaxed_in": "r²SCAN+rVV10", "starting_structure": "a calculated one from the Alexandria database"}, "values": {"band_gap_eV": 5.76, "gap_type": "direct", "valence_top_at": "Γ", "conduction_bottom_at": "Γ", "least_direct_gap_eV": 5.76, "band_gap_with_spin_orbit_eV": 5.58, "least_direct_gap_with_spin_orbit_eV": 5.58}, "ground_state": {"method": "r²SCAN+rVV10", "program": "dft", "energy_above_hull_meV_per_atom": 39, "band_gap_eV": 5.14, "magnetic_order": "none"}, "notes_on_the_results": {"on_the_method": {"known_error": "In our tests on ten ionic halides to which it gave 4 to 6 eV, HSE06 was 1.1 to 2.6 eV narrower than the measured band gap."}}, "run_times": {"this_property": ["HSE06 single point with band energies (15 atoms, 2×2×2 k-mesh, bands at 1 k-point): 11 s on 16 vCPUs (AMD EPYC).", "r²SCAN+SOC single point with band energies (15 atoms, 16 k-points, with a search for the band edges over many further k-points): 5 s on 16 vCPUs (AMD EPYC).", "HSE06+SOC single point (15 atoms, 2×2×2 k-mesh): 17 s on 16 vCPUs (AMD EPYC).", "r²SCAN single point, 2 runs (15 atoms): 4 s (16 k-points) and 11 s (4×4×4 k-mesh) on 4 vCPUs (Intel Xeon).", "r²SCAN single point with band energies, 2 runs (15 atoms, 16 k-points): 7 s (bands at 2 k-points) and 16 s (bands at 22 k-points) on 4 vCPUs (Intel Xeon).", "Together these used 11 vCPU-minutes."]}}